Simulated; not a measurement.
{"formula": "U4Ru7Ge6", "space_group": "Im-3m", "property": "electric field gradients and quadrupole couplings", "method": {"name": "r²SCAN", "program": "dft", "known_error": "In our tests on 74 crystals, none a known magnet or with a U, 83 quadrupole couplings lay typically 10% from the measured ones, but small ones can be far off, and in four salts with nearly degenerate d orbitals Fe's Mössbauer splittings were mostly 1.6 to 3 times too large."}, "notes": ["The gradients are for atoms at rest. Vzz is the tensor's principal value of largest size. A coupling is the size of eQVzz/h, for the isotope's tabulated quadrupole moment Q (Stone, IAEA, INDC(NDS)-0833, 2021). A site's number counts its element's sites in the structure's order.", "Spin–orbit coupling is left out, which can move the gradients at and beside U. In our tests it moved some heavy elements' by next to nothing, and Bi's in Bi₂Se₃ by over half.", "The gradients are those of the magnetic state, whose order, uneven filling of the orbitals or slight distortion can give a site a gradient or an asymmetry that the structure's symmetry forbids. Where it makes a site's atoms differ, the largest is given. An NQR line leaves out the hyperfine field of that order, which would split it.", "The remaining notes are on the crystal's structure and ground state.", "A partly filled 5f shell has several states in r²SCAN, and a calculation can end in one that is up to 0.1 eV per atom above the lowest, with another gap and another ranking of the magnetic orders. In our tests, r²SCAN's volumes for metals with moments on uranium ran from 4% too small to 7% too large.", "DFT can miss strong correlation in the 5f bands of uranium, so the real states at the Fermi level may be quite different.", "r²SCAN can give a metal moments that are too large, or that the real one lacks, and can choose the wrong order."], "caution": "The crystal's structure or ground state is in some doubt; see the notes after the results.", "values": {"sites": {"U": {"Vzz_1e21_V_per_m2": null}, "Ru1": {"Vzz_1e21_V_per_m2": 0.0}, "Ru2": {"Vzz_1e21_V_per_m2": -0.8, "asymmetry": 0.0, "isotope": "101Ru", "quadrupole_coupling_size_MHz": 8.94, "highest_NQR_line_MHz": 2.68}, "Ge": {"Vzz_1e21_V_per_m2": 1.61, "asymmetry": 0.0, "Vzz_axis": "along ⟨100⟩ (towards a neighbouring Ru)", "isotope": "73Ge", "quadrupole_coupling_size_MHz": 7.65, "highest_NQR_line_MHz": 1.27}}}, "structure": {"cell": {"a": 8.338}, "sites": [["U", "8c", 0.25, 0.25, 0.25], ["Ru", "2a", 0, 0, 0], ["Ru", "12d", 0.25, 0, 0.5], ["Ge", "12e", 0.313, 0, 0]], "relaxed_in": "r²SCAN", "starting_structure": "a calculated one from the Open Quantum Materials Database"}, "ground_state": {"method": "r²SCAN", "program": "dft", "energy_above_hull_meV_per_atom": 0, "magnetic_order": "ferromagnetic"}, "notes_on_the_results": {"notes": ["In 10²¹ V/m², Vzz comes out as +22.2 (asymmetry 0.00) at U. That isn't given as a value, since the f shell may be partly filled, and this calculation can't be relied on for which of its orbitals are filled.", "Among the atoms of Ge, Vzz lies along 3 different directions.", "By Löwdin's projections, Ge's p orbital along the axis of Vzz holds 0.93 electrons, and the two across it 0.94 each on average. These counts move charge from anions to cations, so they compare only between sites with like neighbours, and to about 0.03 electron. In our tests an imbalance of under 0.2 electron followed the gradient poorly.", "At Ru2, a coarser mesh of k-points may change the gradient by up to a quarter, or by 0.04 × 10²¹ V/m² where it is small.", "The remaining notes are on the crystal's structure and ground state.", "The ground state's moments on uranium are the spins alone, without the orbital moments that spin–orbit coupling brings. The real moments on uranium, and their order, may be quite different, and in many such metals they vanish."]}, "run_times": {"this_property": ["r²SCAN single point with electric field gradients, 2 runs (17 atoms, spin-polarised): 49 s (7×7×7 k-mesh) and 80 s (9×9×9 k-mesh) on 16 vCPUs (AMD EPYC).", "r²SCAN single point (17 atoms, 7×7×7 k-mesh, spin-polarised): 51 s on 16 vCPUs (AMD EPYC).", "Together these used 48 vCPU-minutes."]}}